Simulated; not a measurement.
{"formula": "V2CrGa", "space_group": "Ama2", "property": "magnetic moments under pressure", "method": {"name": "r²SCAN, from cells of slightly less and more volume with the shape and atoms relaxed, at 0 K", "program": "dft", "known_error": "In our tests of r²SCAN on three strongly magnetic metals, the net moment's fall with pressure was within 12% of the measured one in two of them, but three times too small in YFe₂, and in 29 crystals whose d ln m/d ln V was 1 or more, another meta-GGA found no magnetic order in half, and typically differed by a factor of two in the rest."}, "notes": ["r²SCAN can give V, Cr or Mn moments that are too large, or that the real metal lacks, and may then make it far too soft. In one test, on ten metals in which a third or more of the atoms were of those elements and had at least 1 μB, three bulk moduli were 24 to 43% below the measured ones, and the rest within 18%.", "The remaining notes are on the crystal's structure and ground state.", "r²SCAN puts the magnetic metals Cr, Fe and Co too low in energy beside many of their compounds, so one that has been made can seem unstable, most of all where that element is among its competing phases.", "r²SCAN can give a metal moments that are too large, or that the real one lacks, and can choose the wrong order.", "r²SCAN's large moments on V made several metals' volumes over 5% too large in our tests."], "caution": "The crystal's structure or ground state is in some doubt; see the notes after the results.", "values": {"log_moment_slope_with_log_volume": 2.07, "hydrostatic_bulk_modulus_GPa": 116}, "structure": {"cell": {"a": 4.791, "b": 6.826, "c": 6.808}, "sites": [["V", "4a", 0, 0, 0], ["V", "4b", 0.25, 0.1267, 0.3771], ["Cr", "4b", 0.25, 0.3684, 0.1206], ["Ga", "4b", 0.25, 0.2477, 0.7482]], "relaxed_in": "r²SCAN", "starting_structure": "a calculated one from the Open Quantum Materials Database"}, "ground_state": {"method": "r²SCAN", "program": "dft", "energy_above_hull_meV_per_atom": 43, "magnetic_order": "ferrimagnetic"}, "notes_on_the_results": {"notes": ["With 2% less and more volume (steps of 0.02 in ln V), and the shape and atoms relaxed, in the same magnetic order, the pressure changes by +2.40 and −2.22 GPa, which is a bulk modulus of 116 GPa. Each 1% of volume changes a by 0.33%, b by 0.34% and c by 0.33%.", "The integral of the spin density's size, which is 1.62 μB per atom, changes by −4.30% when squeezed and by +4.00% when stretched, so d ln m/d ln V is 2.07. The net moment changes by −0.042 and +0.033 μB per formula unit.", "The remaining notes are on the crystal's structure and ground state.", "In its magnetic order, a distortion shifts atoms by up to 0.04 Å, which is averaged out in the structure that is given."]}, "run_times": {"this_property": ["r²SCAN relaxation in a fixed cell, 7 runs (8 atoms, 768 k-points, spin-polarised): from 36 s (1 step) to 1.8 min (5 steps) on 16 vCPUs (AMD EPYC), summing to 9.1 min."]}}